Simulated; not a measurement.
{"formula": "Ti3Si0.714Ge0.286C2", "space_group": "P6_3/mmc", "property": "random alloy", "of": {"alloy": "Ti3Si1-xGexC2", "x": 0.286}, "method": {"name": "r²SCAN on a special quasirandom cell of 84 atoms, at 0 K and without the entropy of mixing", "program": "The DFT code, and icet 4.0 for the arrangement", "known_error": "We have no test on such alloys, and in our tests on eight alloys of two metals, the mixing energy missed the measured or fitted one by 17 meV per atom on average, and by 48 in Cu–Au."}, "notes": ["In our tests two codes' mixing energies differed by up to 1.3 meV per atom, which here would be 0.04 eV in the interaction parameter.", "Neither end member was found to have moments, and the cell was calculated without spin.", "The cell holds only 4 Ge atoms, so it is a rough stand-in for a random alloy.", "The distances are means over each shared site's 12 nearest atoms.", "Our list of phases has no other structure of this formula, so none was compared."], "values": {"mixing_energy_meV_per_atom": 0.6, "interaction_parameter_eV_per_shared_site": 0.018, "formation_energy_eV_per_atom": -0.934, "density_g_per_cm3": 4.78, "volume_Å3_per_atom": 12.08, "volume_above_vegards_law_percent": 0.0, "mean_nearest_neighbour_distances_Å": {"Ti–Si": 2.71, "Ti–Ge": 2.72, "Si–Si": 3.05, "Si–Ge": 3.1, "Ge–Ge": 3.09}}, "structure": {"cell": {"a": 3.074, "c": 17.713}, "sites": [["Ti", "2a", 0, 0, 0], ["Ti", "4f", "1/3", "2/3", 0.1344], [{"Si": 0.714, "Ge": 0.286}, "2b", 0, 0, 0.25], ["C", "4f", "1/3", "2/3", 0.5723]], "relaxed_in": "r²SCAN", "starting_structure": "one between the relaxed Ti3SiC2 and Ti3GeC2, both begun in the structure of Ti3SiC2, which is a measured one from the Crystallography Open Database"}, "ground_state": {"method": "r²SCAN", "program": "dft", "energy_above_hull_meV_per_atom": 1}, "notes_on_the_results": {"notes": ["The mixing energy takes the end members on the cell's own k-points, and would be 1.0 meV per atom with them on their usual meshes. In our tests on small cells of metals, the k-points left errors of up to 4 meV per atom in the mixing energy.", "The structure is the supercell's average, in Ti3SiC2's symmetry, and the atoms lie up to 0.07 Å from its sites. A learned potential took the relaxation's first steps, and DFT finished it.", "The formation energy is relative to ω-Ti (lower in r²SCAN than its usual form), diamond Ge, diamond Si and graphite."]}, "run_times": {"this_property": ["r²SCAN single point, 12 runs (12 atoms): from 7 s (128 k-points, spin-polarised) to 57 s (756 k-points) on 4 vCPUs, summing to 3.9 min.", "r²SCAN single point (84 atoms, 108 k-points): 5.7 min on 16 vCPUs (AMD EPYC).", "r²SCAN relaxation (12 atoms, 432 k-points, 6 steps): 45 s on 4 vCPUs (AMD EPYC 7R43).", "r²SCAN relaxation, 2 runs: 12 s (12 atoms, 432 k-points, 6 steps) and 5.3 min (84 atoms, 50 k-points, 4 steps) on 16 vCPUs (AMD EPYC).", "r²SCAN single point with band energies (12 atoms, 507 k-points, bands at 153 k-points): 16 s on 4 vCPUs (AMD EPYC 9R45).", "r²SCAN single point with band energies (12 atoms, 507 k-points, bands at 153 k-points): 9 s on 16 vCPUs (AMD EPYC).", "The learned potential PET-MAD, first guess at the structure, which DFT may not use (12 atoms): 13 s on 4 vCPUs (AMD EPYC).", "The learned potential PET-MAD, relaxations of the shaken end members, with the choice of their supercell (84 atoms): 40 s on 4 vCPUs (Intel Xeon).", "icet and the learned potential PET-MAD, search for a special quasirandom structure, and its relaxation to start DFT from (84 atoms): 34 s on 4 vCPUs (Intel Xeon).", "Together these used 3.5 vCPU-hours.", "Its runs, timed or not, include those on its pure end members."]}}